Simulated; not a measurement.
{"formula": "Li3Bi2ScS6", "space_group": "C2/m", "property": "band gap", "method": {"name": "HSE06, without phonons or spin–orbit coupling, but for the values that name the coupling", "program": "dft", "known_error": "In our tests on 56 compounds of Tl, Pb or Bi, HSE06 without spin–orbit coupling missed the measured gap by 0.5 eV on average, and was usually too wide."}, "notes": ["The change that spin–orbit coupling makes to the gap is from HSE06 made self-consistent with it.", "In our tests on 16 gaps under 4 eV, HSE06 with the coupling was 0.2 eV narrower than measured on average, and it can be 1 eV narrower in an ionic crystal.", "Coordinates of k are in the reciprocal axes of the conventional cell."], "values": {"band_gap_eV": 2.37, "gap_type": "indirect", "valence_top_at": "zone-boundary point k = (0, 1, 0)", "conduction_bottom_at": "Γ", "least_direct_gap_eV": 2.79, "least_direct_gap_at": "Γ", "band_gap_with_spin_orbit_eV": 1.81, "least_direct_gap_with_spin_orbit_eV": 2.24}, "structure": {"cell": {"a": 6.746, "b": 11.701, "c": 6.603, "beta": 109.94}, "sites": [["Li", "2a", 0, 0, 0], ["Li", "4g", 0, 0.334, 0], ["Bi", "4h", 0, 0.1666, 0.5], ["Sc", "2d", 0, 0.5, 0.5], ["S", "4i", 0.2702, 0, 0.7489], ["S", "8j", 0.2409, 0.3437, 0.7528]], "relaxed_in": "r²SCAN", "starting_structure": "a calculated one from the Alexandria database"}, "ground_state": {"method": "r²SCAN", "program": "dft", "energy_above_hull_meV_per_atom": 15, "band_gap_eV": 2.1, "band_gap_with_spin_orbit_eV": 1.53, "magnetic_order": "none"}, "run_times": {"this_property": ["HSE06 single point with band energies (12 atoms, 36 k-points, bands at 4 k-points): 9 s on 16 vCPUs (AMD EPYC).", "HSE06 single point (12 atoms, 20 k-points): 4 s on 16 vCPUs (AMD EPYC).", "HSE06+SOC single point (12 atoms, 20 k-points): 22 s on 16 vCPUs (AMD EPYC).", "Together these used 9.3 vCPU-minutes."]}}